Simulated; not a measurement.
{"formula": "Ag2WO4", "space_group": "Pnnm", "property": "effective masses", "method": {"name": "r²SCAN without spin–orbit coupling or phonons, as the bare bands' conductivity masses, averaged over each edge's carriers at 300 K", "program": "The DFT code and BoltzTraP2 26.3.1", "known_error": "We have no test on bands as narrow as its holes', whose masses depend strongly on the functional, and whose real carriers often hop as small polarons, while in our tests the electrons' masses of 12 semiconductors were 8% off HSE06's."}, "notes": ["A carrier's mass is the harmonic mean over directions.", "The distance to the next band is the least at one k-point, among the states within 0.1 eV of the edge.", "A density-of-states mass gives the effective density of states at 300 K, and can lie under the conductivity mass where a band isn't parabolic.", "Spin–orbit coupling on its heavy atoms can change the masses markedly.", "Values are capped at 50 mₑ. A heavier mass is only rough, and the interpolation's noise can make it far too light.", "Coordinates of k are in the reciprocal axes of the conventional cell.", "The remaining notes are on the crystal's structure and ground state.", "r²SCAN puts Cu's and Ag's filled d levels too high, so such a compound's gap is typically 0.8 to 1.5 eV too narrow, and can close."], "structure": {"cell": {"a": 6.169, "b": 10.135, "c": 12.126}, "sites": [["Ag", "2a", 0, 0, 0], ["Ag", "2c", 0, 0.5, 0], ["Ag", "4e", 0, 0, 0.2818], ["Ag", "8h", 0.0118, 0.2456, 0.1489], ["W", "4f", 0, 0.5, 0.3558], ["W", "4g", 0.4858, 0.7262, 0], ["O", "4g", 0.296, 0.3896, 0], ["O", "4g", 0.3391, 0.916, 0], ["O", "8h", 0.1655, 0.6535, 0.3896], ["O", "8h", 0.1857, 0.4227, 0.2637], ["O", "8h", 0.1822, 0.1748, 0.3867]], "relaxed_in": "r²SCAN", "starting_structure": "a calculated one from the Materials Cloud three-dimensional crystals database, as copied in the data set Massive Atomic Diversity"}, "values": {"electron_mass_mₑ": 0.88, "electron_masses_by_direction_mₑ": {"along a": 0.33, "along b": 2.6, "along c": "over 50"}, "electron_density_of_states_mass_mₑ": 3.2, "effective_density_of_conduction_states_at_300_K_per_cm3": 1.5e+20, "conduction_bottom_at": "zone-boundary point k = (0, 0.5, 0)", "distance_to_the_next_conduction_band_eV": 0.0, "hole_mass_mₑ": 8.4, "hole_masses_by_direction_mₑ": {"along c": 6.9, "along a": 8.4, "along b": 11}, "hole_density_of_states_mass_mₑ": 7.3, "effective_density_of_valence_states_at_300_K_per_cm3": 5e+20, "valence_top_at": "near k = (0, 0.26, 0)", "distance_to_the_next_valence_band_eV": 0.0}, "ground_state": {"method": "r²SCAN", "program": "dft", "energy_above_hull_meV_per_atom": 0, "magnetic_order": "none"}, "notes_on_the_results": {"notes": ["Electrons, whose edge lies at the zone-boundary point k = (0, 0.5, 0): 0.33 mₑ along a, 2.65 along b and 380 along c, with a harmonic mean of 0.88. Their density-of-states mass, with all bands and valleys, is 3.23 mₑ. Two bands meet at the edge, to within 5 meV."]}, "run_times": {"this_property": ["r²SCAN single point with band energies, 8 runs (56 atoms, 12 k-points): from 23 s (bands at 22 k-points) to 3.4 min (bands at 160 k-points) on 16 vCPUs, summing to 16 min.", "r²SCAN single point with band energies (56 atoms, 12 k-points, bands at 1 k-point): 34 s on 4 vCPUs (AMD EPYC).", "BoltzTraP2, band interpolation and Boltzmann transport (56 atoms, 12 bands, 572 irreducible k-points): 9 s on 4 vCPUs (AMD EPYC).", "Together these used 4.4 vCPU-hours."]}}